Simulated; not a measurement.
{"formula": "KI", "space_group": "Fm-3m", "property": "the electronic and static permittivities, Born charges and optical vibrations at Γ", "method": {"name": "the dielectric response, starting from the crystal as relaxed in B3LYP", "program": "our DFT code", "run_in": "B3LYP", "as_run": ["Our DFT code calculated the response to a field and the vibrations at Γ by perturbation theory in B3LYP, for the relaxed crystal."], "by_quantity": ["birefringence: B3LYP, of the electrons alone, at long wavelengths; in size", "refractive index: B3LYP, of the electrons alone, at long wavelengths"], "in_general": "Perturbation theory gives the electronic permittivity and, except in most magnets, the Born charges. Where it can't take the ground state's functional, another stands in. Harmonic vibrations give the ions' part. Against measurements, r²SCAN's electronic permittivity was typically 5% off (HSE06's 2%), at worst 31% high or 66% low, and the top frequency 3%. Across 120 crystals, r²SCAN's static permittivity was typically 4% off below 20, and 21% above. Our DFT code gives the electrons' response and force constants. A repeat uses VASP. Our own scripts take slopes where runs give only forces or Berry phases, impose symmetry and sum rules, find the modes, and apply Gonze and Lee's formulas."}, "notes": ["Our DFT code calculated the response to a field and the vibrations at Γ by perturbation theory in B3LYP, for the relaxed crystal."], "structure": {"cell": {"a": 7.258}, "sites": [["K", "4a", 0, 0, 0], ["I", "4b", 0.5, 0.5, 0.5]], "relaxed_in": "B3LYP", "starting_structure": "a measured one from the Crystallography Open Database"}, "values": {"electronic_permittivity": 2.6, "static_permittivity": 5.9, "refractive_index": 1.613, "birefringence": 0, "lowest_optical_vibration_at_Γ_in_cm⁻¹": 83, "highest_vibration_at_Γ_without_the_longitudinal_shift_in_cm⁻¹": 83, "highest_vibration_at_Γ_with_the_longitudinal_shift_in_cm⁻¹": 125}, "notes_on_the_results": {"notes": ["Electronic permittivity ε∞, with the ions held: 2.60. Well below the gap and above the vibrations, the mean gives a refractive index of 1.613.", "Born charges in e, as means over directions: K +1.15, I −1.15.", "Static permittivity, with the ions free and the cell held: 5.91. The ions' part comes from the vibration at 83 cm⁻¹, whose kinetic energy is 76% K and 24% I.", "Optical vibrations at Γ, without the longitudinal shift, in cm⁻¹: 83* (×3). Those marked * are infrared-active. With the field that a long polar wave brings, the highest frequency in any direction is 125 cm⁻¹."]}, "run_times": {"this_calculation": ["Our DFT code, B3LYP DFPT Γ-point phonons with their ground state (2 atoms, 5×5×5 k-mesh): 24 s on 16 vCPUs (Intel Xeon).", "Our DFT code, B3LYP single point (2 atoms, 3×3×3 k-mesh): 3 s on 16 vCPUs (Intel Xeon).", "Our DFT code, B3LYP DFPT permittivity and Born charges with their ground state, 2 runs (2 atoms): 7 s (3×3×3 k-mesh) and 17 s (5×5×5 k-mesh) on 16 vCPUs (Intel Xeon).", "Together these used 14 vCPU-minutes."]}}